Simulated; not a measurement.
{"formula": "HfTe2", "space_group": "P-3m1", "property": "phonon-limited electrical resistivity", "method": {"name": "An attempt at harmonic phonons and their coupling to the electrons by linear response in PBEsol, with spin–orbit coupling, and then at the Boltzmann equation, whose result our own script scales to the converged plasma energy", "program": "dft"}, "notes": ["The second relaxation and the linear response have no dispersion forces.", "The second relaxation has no spin–orbit coupling.", "It's in PBEsol since the DFT code's linear response in r²SCAN doesn't take spin–orbit coupling."], "caution": "Some of these results are doubtful; see the notes after them.", "structure": {"cell": {"a": 3.977, "c": 6.758}, "sites": [["Hf", "1a", 0, 0, 0], ["Te", "2d", "1/3", "2/3", 0.2579]], "relaxed_in": "r²SCAN+rVV10", "starting_structure": "a calculated one from the Materials Project"}, "values": {"resistivity_300K_microohm_cm": null}, "ground_state": {"method": "r²SCAN+rVV10", "program": "dft", "energy_above_hull_meV_per_atom": 0, "magnetic_order": "none"}, "notes_on_the_results": {"notes": ["No value is given. The run for the linear response has 2.9 times as many states at the Fermi level as the ground state's, so its coupling could be that of another state. Relaxed again, its volume is 6.7% smaller.", "The run's numbers follow all the same. They may be far off.", "The DFT code relaxed the crystal again in PBEsol, where its volume is 6.7% smaller. Linear response gave its harmonic phonons and their coupling to the electrons, with spin–orbit coupling, on a mesh that stands for a supercell 12 Å wide. The electrons' smearing of 0.4 eV, with which the phonons were calculated, can hide a weak charge-density wave. For the sums over the Fermi surface, the phonons and their coupling were interpolated onto a much denser mesh.", "By the Boltzmann equation, phonons give a perfect crystal 60.7 μΩ cm at 300 K, as the inverse of its mean conductivity. It is 46.8 in the plane of a and b, and 150 along c.", "Carriers, in PBEsol: a plasma energy of 2.82 eV, 0.35 states per eV per atom at the Fermi level, and a root mean square speed of 0.50 × 10⁶ m/s. The plasma energy is a root mean square over directions. It is 3.25 in the plane of a and b, and 1.63 along c. The density of states is averaged over much less than 0.1 eV, and a mean over that range differs from it.", "Scattering: λ = 0.34, and λ_tr = 0.42 with each collision counted by how much it turns the current. Half of λ_tr comes from phonons under 12.3 meV. The lifetime, by Drude's formula, is 10.2 fs.", "In μΩ cm, the resistivity is 1207 λ_tr over the square of the plasma energy in eV, times 0.98 for how fully 300 K excites the phonons, and times 0.96 for the rest: the current favours the states that scatter least, and the bands change within kT of the Fermi level. With only the temperature and the phonons' excitation changed, as in Ziman's formula, it rises by 0.346% per K at 300 K, and falls to 12 μΩ cm at 77 K, where that formula errs high. Half of the resistivity at 77 K comes from phonons under 11.9 meV.", "The mean free path, weighted by the current, is 6.22 nm. A square wire 8 nm wide along a, the best of three directions at right angles, would have 73.4 μΩ cm, if its walls scatter every electron diffusely. That isn't converged, so it isn't among the values.", "By Drude's formula, the resistivity is scaled from the plasma energy on the Fermi surface's mesh to the converged one. The mean free path isn't scaled, and its change with the mesh isn't given. With an eighth of the points on the mesh for the Fermi surface, the resistivity comes out 2% lower, and changes by up to 2% along single directions, and the wire's differs by 29%. The density of states on the mesh for the Fermi surface is 4% below the converged one, so λ is probably about as much too low. The figure that is given for the states at the Fermi level is the converged one, and not the mesh's. The phonons' own mesh wasn't refined. At q = (0.5, 0, 0) and q = (0.5, 0, 0.5) in the reciprocal axes of the cell that is given, where a distortion would double the primitive cell, the phonons are merely interpolated, so an instability there could be missed.", "The remaining notes are on the crystal's structure and ground state.", "Spin–orbit coupling takes the ground state's density of states at the Fermi level from 0.12 to 0.21 per eV per atom."], "on_the_method": {"known_error": "In our tests on 16 heavy metals it gave 0.6 to 1.3 times the measured resistivities, and typically 0.85 times. Those runs had passed the checks that this one failed."}}, "run_times": {"this_property": ["PBEsol single point (3 atoms, 144 k-points): 5 s on 4 vCPUs (AMD EPYC).", "PBEsol relaxation (3 atoms, 450 k-points, 7 steps): 10 s on 4 vCPUs (AMD EPYC).", "PBEsol relaxation (3 atoms, 2,890 k-points, 6 steps): 14 s on 16 vCPUs (AMD EPYC).", "PBEsol+SOC DFPT electron–phonon coupling with its ground state, Boltzmann resistivity and Eliashberg equations (3 atoms, 486 k-points, 18-point q-mesh, 18,000-point fine k- and q-mesh): 42 min on 60 vCPUs (Intel Xeon).", "Together these used 42 vCPU-hours."]}}